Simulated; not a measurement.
{"formula": "KPtH2Cl8", "space_group": "P-1", "property": "effective masses", "method": {"name": "r²SCAN+rVV10 without spin–orbit coupling or phonons, as the bare bands' conductivity masses, averaged over each edge's carriers at 300 K", "program": "The DFT code and BoltzTraP2 26.3.1"}, "notes": ["A carrier's mass is the harmonic mean over directions.", "The distance to the next band is the least at one k-point, among the states within 0.1 eV of the edge.", "Spin–orbit coupling on its heavy atoms can change the masses markedly.", "The moments are held in their order, which a real crystal may have lost at 300 K. Another order, even of nearly the same energy, can halve or double a heavy mass.", "Values are capped at 50 mₑ. A heavier mass is only rough, and the interpolation's noise can make it far too light.", "The remaining notes are on the crystal's structure and ground state.", "Where the moments lie on non-metals, the gap in r²SCAN+rVV10 can be far narrower than a hybrid functional's.", "r²SCAN+rVV10 can choose the wrong magnetic order, or give one to a crystal that really has none."], "caution": "Some of these results are doubtful; see the notes after them.", "values": {"electron_mass_mₑ": 20, "electron_masses_by_direction_mₑ": {"at 17° from a": 9.7, "at 18° from the normal to the ac plane": 22, "normal to the ab plane": "over 50"}, "electron_density_of_states_mass_mₑ": 13, "effective_density_of_conduction_states_at_300_K_per_cm3": 1.2e+21, "distance_to_the_next_conduction_band_of_its_spin_eV": 1.6, "hole_mass_mₑ": 5.4, "hole_masses_by_direction_mₑ": {"at 2° from a": 3.4, "at 3° from the normal to the ac plane": 4.5, "at 2° from the normal to the ab plane": 26}, "hole_density_of_states_mass_mₑ": 7.1, "effective_density_of_valence_states_at_300_K_per_cm3": 4.7e+20, "distance_to_the_next_valence_band_of_its_spin_eV": 0.0}, "structure": {"cell": {"a": 5.867, "b": 6.027, "c": 8.551, "alpha": 82.87, "beta": 98.44, "gamma": 110.79}, "sites": [["K", "1a", 0, 0, 0], ["Pt", "1b", 0, 0, 0.5], ["H", "2i", 0.1679, 0.673, 0.8288], ["Cl", "2i", 0.169, 0.2996, 0.3073], ["Cl", "2i", 0.2592, 0.2347, 0.6963], ["Cl", "2i", 0.2808, 0.822, 0.4771], ["Cl", "2i", 0.3217, 0.6791, 0.9573]], "relaxed_in": "r²SCAN+rVV10", "starting_structure": "a calculated one from the Alexandria database"}, "ground_state": {"method": "r²SCAN+rVV10", "program": "dft", "energy_above_hull_meV_per_atom": 68, "magnetic_order": "antiferromagnetic"}, "notes_on_the_results": {"notes": ["Electrons: 9.72 mₑ at 17° from a, 22.2 at 18° from the normal to the ac plane and 1000 normal to the ab plane, with a harmonic mean of 20.1. Their density-of-states mass, with all bands and valleys, is 13.0 mₑ. At the edge's own wavevector, the next band of its spin lies 1.85 eV higher. Among the states within 0.1 eV of the edge, that vertical distance falls to about 1.60 eV.", "The gap of these bands, 0.65 eV, is well under HSE06's, 1.61, so their edges may be other states than the real ones, or have other shapes.", "The magnetic cell is twice as large as the crystal's primitive cell. That folds the bands, so the next band can be the same one, brought from another wavevector.", "The remaining notes are on the crystal's structure and ground state.", "The crystal's relaxation moved far from the starting structure.", "The crystal's strongest bonds, judged by their lengths, formed layers before its relaxation, and now form a three-dimensional network."], "on_the_method": {"known_error": "We have no test on magnets or on bands as narrow as its electrons' and holes', whose masses depend strongly on the functional, and whose real carriers often hop as small polarons."}}, "run_times": {"this_property": ["r²SCAN+rVV10 single point with band energies, 6 runs (24 atoms, 72 k-points, spin-polarised): from 33 s (bands at 48 k-points) to 99 s (bands at 307 k-points) on 16 vCPUs, summing to 6.0 min.", "BoltzTraP2, band interpolation and Boltzmann transport (24 atoms, 18 bands, 373 irreducible k-points): 7 s on 4 vCPUs (Intel Xeon).", "Together these used 96 vCPU-minutes."]}}